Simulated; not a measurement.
{"formula": "EuAmV2O8", "space_group": "I-4m2", "property": "magnetic ground state among collinear orders", "method": {"name": "r²SCAN", "program": "dft", "known_error": "On compounds of Ce, Yb and the actinides in our tests, it told rightly whether a magnet has a net moment or is an antiferromagnet in 29 of 41, and gave moments to 30 of 43 that have no magnetic order."}, "notes": ["The moments are spins alone, and a site's is that within a sphere whose radius is about 0.4 of its atom's shortest bond.", "A label such as V1 counts that element's sites, in the structure's order.", "The values with spin–orbit coupling rest on a further run, with no atom moved and the spins started along c. All the others leave it out.", "The polarisation is averaged over about 0.1 eV.", "Nearly all the compounds of Am from which the hull is built are copies of like elements' compounds, so a missing competing phase is likelier than usual.", "r²SCAN can make the volume of a compound of divalent Eu 5% too small. It also binds trivalent Eu too weakly, by about 0.6 eV for each Eu atom beyond its usual error, in our test against measurement.", "A partly filled 5f shell has several states in r²SCAN, and a calculation can end in one that is up to 0.1 eV per atom above the lowest, with another gap and another ranking of the magnetic orders. In our tests against measurement, r²SCAN bound trivalent americium too weakly, by about 0.8 eV for each Am atom, and tetravalent by 0.4. So it can make americium divalent where it really isn't.", "The moments on americium are the spins alone, without the orbital moment. In trivalent americium, the usual kind, the orbital moment cancels the spin, so americium may really have no moment.", "r²SCAN can give a metal moments that are too large, or that the real one lacks, and can choose the wrong order."], "caution": "Some of these results are doubtful; see the notes after them.", "structure": {"cell": {"a": 7.28, "c": 6.392}, "sites": [["Eu", "2a", 0, 0, 0], ["Am", "2c", 0, 0.5, 0.25], ["V", "2b", 0, 0, 0.5], ["V", "2d", 0, 0.5, 0.75], ["O", "8i", 0.1822, 0, 0.6692], ["O", "8i", 0.32, 0, 0.0784]], "relaxed_in": "r²SCAN", "starting_structure": "a guess, made by putting other elements into another crystal's structure, with its cell estimated from like compounds, by learned potentials and a fit to DFT's volumes"}, "values": {"magnetic_order": "ferromagnetic", "kind_of_order_is_decided_in_this_method": false, "net_moment_μB_per_formula_unit": 12.0, "magnetisation_T": 0.83, "site_moments_μB": {"Eu": 6.11, "Am": 5.27, "V1": 0.03}, "spin_polarisation_at_fermi_level_percent": 100, "whole_band_gap_of_the_insulating_spin_eV": 3.57, "with_spin_orbit": {"sizes_of_spin_moments_μB": {"Eu": 6.1, "Am": 5.05}, "net_spin_moment_μB_per_formula_unit": 11.8}, "without_it_on_the_same_k_points": {"sizes_of_spin_moments_μB": {"Eu": 6.11, "Am": 5.27}, "net_spin_moment_μB_per_formula_unit": 12.0}, "list_of_orders_from_another_structure_or_filling": [{"order": "spins opposed in half of the Am–Am pairs at 6.06 Å and half of the Am–Eu pairs at 3.97 Å", "energy_meV_per_magnetic_atom": -86}, {"order": "spins opposed in all of the Am–Am pairs at 6.06 Å and half of the Am–Eu pairs at 3.97 Å", "energy_meV_per_magnetic_atom": -51}, {"order": "spins opposed in half of the Am–Am pairs at 6.06 Å and 3/4 of the Am–Eu pairs at 3.97 Å", "energy_meV_per_magnetic_atom": -47}, {"order": "parallel spins", "energy_meV_per_magnetic_atom": 0}, {"order": "Am opposed to Eu (spins opposed in none of the Am–Am pairs at 6.06 Å and all of the Am–Eu pairs at 3.97 Å)", "energy_meV_per_magnetic_atom": 16.4}]}, "ground_state": {"method": "r²SCAN", "program": "dft", "energy_above_hull_meV_per_atom": 0}, "notes_on_the_results": {"notes": ["By their coarse meshes of k-points, the list's energies can be several meV off.", "Its Eu has a moment of about 6 μB, which marks it as trivalent, or nearly so. The real trivalent ion has no moment in its ground state, since its orbital moment, which is left out here, cancels its spin. r²SCAN also puts its one empty majority-spin 4f level at or just above the Fermi level, which closes any real gap or makes it far too narrow.", "The magnetic order is undecided, since the lowest states are too close to rank with confidence. One of them has a net moment of 0.5 μB per formula unit, and the values are for another.", "This is the lowest state found from 17 collinear starts. The list's distances and energies, per Eu or Am atom, are from rougher runs with fewer k-points, on the structure to which parallel spins first relaxed. With the two compared states relaxed and with the full k-points, the best other state, with Am opposed to Eu, lies 0.2 meV per Eu or Am atom higher. The list leaves out further states, from −36 up.", "Parallel spins gain 87 meV per Eu or Am atom on leaving the crystal's symmetry, under which the electrons share a degenerate level's orbitals equally. That comes from filling some of those orbitals rather than others, together with the distortion, and mostly from the filling if the atoms hardly move.", "Spin–orbit coupling, which the search of orders leaves out, splits an f shell's levels by itself, so the real crystal may gain nothing by distorting.", "A distortion to a lower symmetry strains the crystal by up to 0.9% and shifts atoms by up to 0.02 Å, which is averaged out in the structure that is given.", "The list is from before parallel spins gained 87 meV per Eu or Am atom, so its differences hold much of that gain, and aren't couplings of the spins.", "The ground state's Fermi level lies less than 0.1 eV below a gap of about 0.4 eV, with 1 hole between them for every 12 atoms. It is a half-metal, with its gap in the minority spin. r²SCAN puts europium's filled 4f states too high, which often closes a gap, and then makes its magnetic order and spin polarisation unreliable. In that functional the crystal's electrons nearly fill whole bands, so the real one may well be a semiconductor. r²SCAN puts the filled 5f levels of americium too high and the empty ones too low, which can close a gap, and then makes its magnetic order and spin polarisation unreliable."]}}